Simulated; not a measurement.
{"formula": "SrWF6", "space_group": "R-3", "property": "magnetic ordering temperature, exchange couplings and magnons", "method": {"name": "r²SCAN+U (U = 3 eV on W) fit to collinear orders' energies, with a classical Monte Carlo", "program": "The DFT code and UppASD 6.0.2", "known_error": "On oxides and fluorides with a U it was mostly too low, and came within a quarter of the measured ordering temperature for 7 of 9 in our first test but only 1 of 11 in a second, where it gave 0.1 to 2 times the measured one, and it was far too high for a ferromagnetic iodide."}, "notes": ["These values belong to the calculated collinear order, which may well not be the real one, and another order would have others.", "The couplings are from the energies of collinear orders, with the relaxed crystal held. 12 runs were made, in cells of up to 32 atoms. The k-meshes have 16 to 32 points.", "The magnons are from linear spin-wave theory without anisotropy.", "The Curie–Weiss temperature is much rougher than an ordering temperature, and can have the wrong sign where couplings compete.", "A coupling's neighbours are the number of such pairs that an atom of its first site has, on average.", "With the same couplings, quantum spins S would have mean-field and Curie–Weiss temperatures (S + 1)/S times as large as these classical ones.", "With a U the couplings and magnons may still be too strong. Classical spins order too low, which can hide that in the temperature.", "The values leave out spin–orbit coupling.", "The remaining notes are on the crystal's structure and ground state.", "The gap in r²SCAN+U may be too narrow, but a U on Mo or W can also open a gap in a crystal that is really a metal.", "The magnetic orders were compared without spin–orbit coupling, which is strong on W, and can change which is lowest.", "r²SCAN+U can choose the wrong magnetic order, or give one to a crystal that really has none."], "caution": "The crystal's structure or ground state is in some doubt; see the notes after the results.", "structure": {"cell": {"a": 5.52, "c": 15.954}, "sites": [["Sr", "3a", 0, 0, 0], ["W", "3b", 0, 0, 0.5], ["F", "18f", 0.0415, 0.3889, 0.2419]], "relaxed_in": "r²SCAN+U (U = 3 eV on W)", "starting_structure": "a guess, made by putting other elements into another crystal's structure, and relaxing or resizing it with learned potentials"}, "values": {"curie_temperature_K": 0.31, "mean_field_temperature_K": 0.41, "curie_weiss_temperature_K": 0.41, "model_keeps_the_order": true, "magnon_bandwidth_meV": 0.17, "spin_wave_stiffness_meV_Å2": 0.48, "exchange_stiffness_pJ_per_m": 0.0, "mean_spins_with_what_they_induce_μB": {"W": 2.0}, "chief_couplings": [{"pair": "W–W", "distance_Å": 5.52, "neighbours": 6, "J_meV": 0.01}, {"pair": "W–W", "distance_Å": 6.2, "neighbours": 6, "J_meV": 0.01}, {"pair": "W–W", "distance_Å": 8.3, "neighbours": 6, "J_meV": 0.0}]}, "ground_state": {"method": "r²SCAN+U", "program": "dft", "energy_above_hull_meV_per_atom": 0, "magnetic_order": "ferromagnetic", "kind_of_order_is_decided_in_this_method": false}, "notes_on_the_results": {"notes": ["They are fitted to E = −Σ J e·e over pairs of unit vectors, so a positive J favours parallel spins. There are 3 couplings, out to 8.3 Å, which take in those of longer bonds. The fit misses the energies by 0.00 meV per spin, where those energies span 0.08 meV per spin.", "All of one atom's couplings add up to: W +0.11 meV.", "In the model this order is stable against every small turn, so no spiral, canting or other order lies lower.", "The remaining notes are on the crystal's structure and ground state.", "The magnetic order is undecided, since the lowest states are too close to rank with confidence.", "The gap depends on the order: in r²SCAN+U and on the same k-points, another state, with opposed spins and no net moment, has a gap that is 0.13 eV wider."]}, "run_times": {"this_property": ["r²SCAN+U single point, 6 runs (16 atoms, 32 k-points, spin-polarised): 12 to 44 s each on 4 vCPUs (Intel Xeon), summing to 2.7 min.", "r²SCAN+U single point, 6 runs (32 atoms, spin-polarised): from 9 s (16 k-points) to 44 s (18 k-points) on 16 vCPUs, summing to 1.9 min.", "UppASD, classical Heisenberg Monte Carlo temperature scan with the model's ground state and spin waves (1 spin and 9 couplings per cell, supercells of some thousands of spins): 22 s on 16 vCPUs (AMD EPYC).", "Together these used 48 vCPU-minutes."]}}